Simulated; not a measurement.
{"series": "Rh on Nb's site in different crystals", "what_changes": "the host, in order of its band gap", "about": "These values are gathered from the members' own records, and the series may have further members that aren't given here. A pair of members is compared in the methods that have both. The methods disagree on it if two put it in opposite orders, each by more than any stated margin, and it's otherwise too close to tell if one is within that margin. Signs are counted likewise. A percentage is null where the mean size is within the margin. Agreement between methods doesn't show that they're right.", "quantities": [{"quantity": "the donor level, at which it stops being positive, in eV below the conduction-band bottom", "methods_and_checks": ["Each member is one guest atom in a supercell at one k-point, corrected for the cell's size, and usually by a larger cell in r²SCAN, which in narrow gaps has four. With VASP its structures were searched for in PBEsol and relaxed in r²SCAN, with rVV10 where that is named. The hybrids HSE06 and DD-RSH-CAM, in our DFT code, start mainly from those and from each other's, and r²SCAN's levels are set against HSE06's band edges, so the three aren't independent. Spin–orbit coupling is left out. Where an element has several sites, members may be on different ones. A value that isn't settled is left out, and the members' own records have further doubts. On 104 measured levels r²SCAN was 14% of the gap off on average, which passed our mark. It missed on 3d metals on a site and in Ge. On 105 measured levels HSE06 was 13% of the gap off on average, which passed our mark. It missed on 3d metals on a site, on interstitials and in Ge. On 98 measured levels DD-RSH-CAM was 16% of the gap off on average, which passed our mark. It missed on 3d metals on a site, on interstitials, in Ge, on single acceptors, on interstitial hydrogen and on 3d metals. The tests of the method as it's run here weren't blind: the calculation, and our rules for which values count, were refined after results on those cases had been seen, though nothing was fitted to them. In earlier blind tests against measurement, all three passed our mark on hydrogen and missed it on single donors, and r²SCAN passed it on 3d metals and missed it on single acceptors. A level in the gap is never negative, so the tally of signs says nothing here."], "members": [{"member": "Nb2O5 (C2/c)", "r²SCAN": 2.62, "HSE06": 2.99, "DD-RSH-CAM": 2.98}, {"member": "LiNbO3 (R3c)", "note": "It is (+1/−1) in DD-RSH-CAM.", "r²SCAN": 3.07, "HSE06": 3.48, "DD-RSH-CAM": 3.56}], "agreement": {"margin": 0.05, "all methods": {"on_each_member's_sign": {"agree": 2, "disagree": 0}, "on_each_pair's_order": {"agree": 1, "disagree": 0}}, "HSE06 against r²SCAN": {"on_each_member's_sign": {"agree": 2, "disagree": 0}, "on_each_pair's_order": {"agree": 1, "disagree": 0}, "mean_difference": 0.39, "mean_absolute_difference_as_percent_of_the_mean_size": 13.7, "mean_absolute_difference_in_changes_between_members_as_percent_of_their_mean_size": 8.9}, "DD-RSH-CAM against r²SCAN": {"on_each_member's_sign": {"agree": 2, "disagree": 0}, "on_each_pair's_order": {"agree": 1, "disagree": 0}, "mean_difference": 0.425, "mean_absolute_difference_as_percent_of_the_mean_size": 14.9, "mean_absolute_difference_in_changes_between_members_as_percent_of_their_mean_size": 28.9}}}, {"quantity": "the acceptor level, at which it turns negative, in eV above the valence-band top", "methods_and_checks": ["Each member is one guest atom in a supercell at one k-point, corrected for the cell's size, and usually by a larger cell in r²SCAN, which in narrow gaps has four. With VASP its structures were searched for in PBEsol and relaxed in r²SCAN, with rVV10 where that is named. The hybrids HSE06 and DD-RSH-CAM, in our DFT code, start mainly from those and from each other's, and r²SCAN's levels are set against HSE06's band edges, so the three aren't independent. Spin–orbit coupling is left out. Where an element has several sites, members may be on different ones. A value that isn't settled is left out, and the members' own records have further doubts. On 104 measured levels r²SCAN was 14% of the gap off on average, which passed our mark. It missed on 3d metals on a site and in Ge. On 105 measured levels HSE06 was 13% of the gap off on average, which passed our mark. It missed on 3d metals on a site, on interstitials and in Ge. On 98 measured levels DD-RSH-CAM was 16% of the gap off on average, which passed our mark. It missed on 3d metals on a site, on interstitials, in Ge, on single acceptors, on interstitial hydrogen and on 3d metals. The tests of the method as it's run here weren't blind: the calculation, and our rules for which values count, were refined after results on those cases had been seen, though nothing was fitted to them. In earlier blind tests against measurement, all three passed our mark on hydrogen and missed it on single donors, and r²SCAN passed it on 3d metals and missed it on single acceptors. A level in the gap is never negative, so the tally of signs says nothing here."], "members": [{"member": "Nb2O5 (C2/c)", "r²SCAN": 2.0, "HSE06": 1.81, "DD-RSH-CAM": 2.06}, {"member": "LiNbO3 (R3c)", "note": "It is (+1/−1) in DD-RSH-CAM.", "r²SCAN": 2.26, "HSE06": 1.99, "DD-RSH-CAM": 2.64}], "agreement": {"margin": 0.05, "all methods": {"on_each_member's_sign": {"agree": 2, "disagree": 0}, "on_each_pair's_order": {"agree": 1, "disagree": 0}}, "HSE06 against r²SCAN": {"on_each_member's_sign": {"agree": 2, "disagree": 0}, "on_each_pair's_order": {"agree": 1, "disagree": 0}, "mean_difference": -0.23, "mean_absolute_difference_as_percent_of_the_mean_size": 10.8, "mean_absolute_difference_in_changes_between_members_as_percent_of_their_mean_size": 30.8}, "DD-RSH-CAM against r²SCAN": {"on_each_member's_sign": {"agree": 2, "disagree": 0}, "on_each_pair's_order": {"agree": 1, "disagree": 0}, "mean_difference": 0.22, "mean_absolute_difference_as_percent_of_the_mean_size": 10.3, "mean_absolute_difference_in_changes_between_members_as_percent_of_their_mean_size": 123.1}}}, {"quantity": "formation energy from the elements at 0 K, with the Fermi level in mid-gap, in eV", "methods_and_checks": ["The guest comes from its element at 0 K, and any atom that it replaces returns to its own, so no compound limits their chemical potentials. The Fermi level is in the middle of HSE06's gap, and each method has its own lowest charge there. The elements have r²SCAN's structures and magnetic orders in each method, but for weak moments and moves worth under 0.05 eV, and any change that r²SCAN found in a larger supercell is added in each. Unless it's noted otherwise, the r²SCAN and rev-vdW-DF2 values are VASP's, shifted by our DFT code's difference from it on single points in r²SCAN. The HSE06 value comes from the same code and supercells as its levels, with no dispersion forces. The rev-vdW-DF2 value comes from single points in VASP on r²SCAN's structures and spins, at each charge within 0.5 eV of the lowest in r²SCAN. HSE06's and rev-vdW-DF2's formation energies haven't been checked against measurements."], "members": [{"member": "Nb2O5 (C2/c)", "note": "The charge in mid-gap is −1 in r²SCAN, −2 in HSE06, −1 in rev-vdW-DF2. HSE06's value rests on elemental Nb and Rh, and a hybrid is poorly suited to a metal with partly filled d bands. The shift of VASP's values is 0.56 eV upwards.", "r²SCAN": 8.62, "HSE06": 8.32, "rev-vdW-DF2": 8.33}, {"member": "LiNbO3 (R3c)", "note": "The charge in mid-gap is −1 in r²SCAN, −2 in HSE06, −1 in rev-vdW-DF2. HSE06's value rests on elemental Nb and Rh, and a hybrid is poorly suited to a metal with partly filled d bands. The shift of VASP's values is 0.56 eV upwards.", "r²SCAN": 8.62, "HSE06": 8.28, "rev-vdW-DF2": 8.35}], "agreement": {"margin": 0.1, "all methods": {"on_each_member's_sign": {"agree": 2, "disagree": 0}, "on_each_pair's_order": {"agree": 0, "disagree": 0, "too_close_to_tell": 1}}, "HSE06 against r²SCAN": {"on_each_member's_sign": {"agree": 2, "disagree": 0}, "on_each_pair's_order": {"agree": 0, "disagree": 0, "too_close_to_tell": 1}, "mean_difference": -0.32, "mean_absolute_difference_as_percent_of_the_mean_size": 3.7, "mean_absolute_difference_in_changes_between_members_as_percent_of_their_mean_size": null}, "rev-vdW-DF2 against r²SCAN": {"on_each_member's_sign": {"agree": 2, "disagree": 0}, "on_each_pair's_order": {"agree": 0, "disagree": 0, "too_close_to_tell": 1}, "mean_difference": -0.28, "mean_absolute_difference_as_percent_of_the_mean_size": 3.2, "mean_absolute_difference_in_changes_between_members_as_percent_of_their_mean_size": null}}}]}